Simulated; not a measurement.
{"molecule": "Sb(NEtMe)2(OH)", "what": "The cross section and rate for the ionisation of bis(ethylmethylamido)(hydroxo)antimony by electrons, with its polarisability, in the gas", "formula": "C6H17N2OSb", "ligands": {"NEtMe": "ethylmethylamido", "OH": "hydroxo"}, "about": "Each species is calculated as one molecule in vacuum, in its lowest form found. Molecules are chosen to fill series, and some have never been made.", "series": ["The ions of M(NEtMe)2(OH), in the gas"], "method": {"structure": "The lowest form found of the neutral, a singlet, from starts that the learned potential OrbMol-v2 proposed. It was relaxed in ωB97X-D3(BJ), in PySCF.", "cross_section": "The binary-encounter-Bethe (BEB) model of Kim and Rudd (Phys. Rev. A 50, 3954), a formula with no fitted constant, on the binding and kinetic energies of Hartree–Fock orbitals from PySCF 2.15.1. Those are in def2-TZVP. The level with the largest share (90%) of the orbital that ωB97X-D3(BJ)'s ion lacks is moved to ωB97M-V's vertical ionisation energy, as is any that lies above that, and the others keep Hartree–Fock's energies, which are often too deep. The rates depend strongly on those levels, so they're rougher than the peak. It's the total over all the ions that a collision gives, but leaves out excitation followed by autoionisation. Orbitals of like energies are listed together. Atoms beyond Ne have that basis uncontracted, and SBKJC core potentials, after Huo and Kim (Chem. Phys. Lett. 319, 576). Ionisation from those cores is left out.", "on_G₀W₀'s_levels": "The same sum, on ωB97X-D3(BJ)'s orbitals in that basis, with their binding energies from PySCF's G₀W₀ (density-fitted, by analytic continuation), and with no level moved. Each estimates a band of the photoelectron spectrum, without spin–orbit coupling, though beyond about 20 eV a real band often breaks up into satellites. Levels that DFT puts deeper than 40 eV only keep DFT's energies, and are marked so. A level's make-up is Löwdin's, in the free atoms' orbitals.", "dipole_and_polarisability": "ωB97M-V without its VV10 term, in PySCF, with all electrons in x2c-TZVPPall and diffuse functions. The polarisability is the electronic part alone, from the dipole in small static fields."}, "checks_against_measurements": ["On 13 measured peak cross sections of main-group molecules (etchants, CO2 and halides of Si, Ga, Ge and Sn), BEB on Hartree–Fock's levels is off by a mean of 1.54 Å² (20.6%), and it misses the limits that were set beforehand (20% in values, 50% in their differences, and 85% of those with the right sign). Its mean signed error is -9.8%, and its largest is 3.71 Å². Its differences between related molecules are 38% off, and 10 of the 11 that are clearly not zero have the right sign. On those 13, BEB on G₀W₀'s levels is off by 22.7%, and misses the limits too. On 7 more (alcohols, oxides of nitrogen and C2H2), which are too few to judge, the two are off by 12.5% and 20.6%, or 16.1% and 19.5% with a rough value for SiMe4.", "The rates, and the cross sections away from the peak, aren't checked.", "On 240 measured photoelectron bands up to 20 eV, of 50 small closed-shell molecules with no metal (matched in order), G₀W₀ is off by a mean of 0.24 eV (1.6%) and at most 1.0 eV, which passes the limit of 3% that was set beforehand. On 58 measured first bands of closed shells, many with heavy atoms, G₀W₀ is off by a mean of 0.15 eV (1.3%) and at most 0.5 eV, which passes the limit of 3% that was set beforehand. Radicals' aren't checked.", "On 16 measured polarisabilities (of hydrides, halides, three metallocenes and OsO4), ωB97M-V is off by a mean of 0.31 Å³ (3.6%), which passes the limit of 6% that was set beforehand, as do its trends. It had no case like this one, so this counts as unchecked."], "vertical_ionisation_energy_eV": {"ωB97M-V": 7.83, "PBE0-D3(BJ)": 7.54, "r²SCAN-D4": 7.32, "B2GP-PLYP-D3(BJ)": 7.81}, "Hartree–Fock_orbitals_[binding_eV,kinetic_eV,electrons]": [[8.9, 35.3, 2, "moved to the ionisation energy"], [9.6, 42.9, 2], [10.9, 30.5, 2], [12.0, 42.7, 2], [12.9, 36.1, 2], [13.2, 42.3, 4], [13.5, 39.1, 2], [13.9, 31.3, 4], [14.5, 39.0, 2], [14.8, 29.0, 4], [15.1, 31.4, 2], [15.7, 29.7, 2], [16.1, 32.2, 4], [17.1, 29.7, 4], [17.5, 27.9, 2], [17.8, 35.5, 2], [19.6, 30.4, 2], [21.6, 36.7, 2], [22.1, 33.6, 2], [24.6, 36.2, 4], [27.3, 37.0, 4], [32.4, 45.7, 4], [35.2, 69.7, 2], [305.8, 436.0, 12], [422.8, 601.9, 4], [558.7, 794.5, 2]], "BEB_cross_section_Å²": {"8 eV": 0.036, "10 eV": 0.533, "12 eV": 1.32, "15 eV": 3.32, "20 eV": 8.68, "30 eV": 17.0, "50 eV": 24.2, "70 eV": 25.9, "100 eV": 25.4, "200 eV": 20.2, "500 eV": 11.9, "1000 eV": 7.22}, "its_peak": {"eV": 76, "Å²": 26.0}, "BEB_rate_coefficient_for_Maxwellian_electrons_m³_per_s": {"kT = 2 eV": {"value": 7.9e-16, "with_the_methods'_highest_and_lowest_ionisation_energies": [7.9e-16, 9.9e-16]}, "kT = 3 eV": {"value": 5.4e-15, "with_the_methods'_highest_and_lowest_ionisation_energies": [5.4e-15, 6.1e-15]}, "kT = 5 eV": {"value": 3.3e-14, "with_the_methods'_highest_and_lowest_ionisation_energies": [3.3e-14, 3.5e-14]}, "kT = 10 eV": {"value": 1.7e-13, "with_the_methods'_highest_and_lowest_ionisation_energies": [1.7e-13, 1.8e-13]}}, "on_G₀W₀'s_levels": {"G₀W₀_levels_[binding_eV,kinetic_eV,electrons,make-up]": [[8.1, 40.3, 2, "64% N 2p"], [8.5, 44.4, 2, "63% N 2p"], [10.2, 31.7, 2, "31% Sb 5p, 24% N 2p"], [10.9, 51.0, 2, "45% O 2p, 25% N 2p"], [11.6, 47.5, 2, "59% O 2p"], [11.9, 39.5, 2, "29% C 2p, 26% O 2p"], [12.4, 35.4, 4, "44% C 2p, 34% H 1s"], [13.1, 32.2, 4, "56% C 2p, 32% H 1s"], [13.3, 36.6, 2, "50% C 2p, 22% H 1s"], [13.9, 30.1, 6, "59% C 2p, 31% H 1s"], [14.6, 29.6, 2, "51% C 2p, 28% H 1s"], [14.9, 33.0, 4, "50% C 2p, 20% N 2p"], [15.7, 30.8, 4, "50% C 2p, 21% H 1s"], [16.2, 30.8, 4, "39% C 2p"], [17.9, 32.2, 2, "26% C 2p, 20% H 1s"], [19.3, 37.8, 2, "32% H 1s, 26% C 2p"], [19.7, 32.9, 2, "23% C 2s, 23% H 1s"], [21.7, 36.8, 4, "36% C 2s, 29% H 1s"], [23.9, 38.0, 4, "53% C 2s, 26% H 1s"], [27.4, 46.7, 4, "42% N 2s, 27% C 2s"], [29.9, 68.5, 2, "69% O 2s"], [279.8, 435.5, 12, "99% C 1s", "DFT's"], [391.7, 601.4, 4, "100% N 1s", "DFT's"], [522.2, 793.9, 2, "100% O 1s", "DFT's"]], "BEB_cross_section_Å²": {"10 eV": 0.601, "12 eV": 1.64, "15 eV": 4.54, "20 eV": 11.0, "30 eV": 20.4, "50 eV": 28.0, "70 eV": 29.5, "100 eV": 28.7, "200 eV": 22.6, "500 eV": 13.2, "1000 eV": 7.98}, "its_peak": {"eV": 73, "Å²": 29.6}, "BEB_rate_coefficient_for_Maxwellian_electrons_m³_per_s": {"kT = 2 eV": 9.7e-16, "kT = 3 eV": 6.8e-15, "kT = 5 eV": 4.1e-14, "kT = 10 eV": 2.1e-13}, "agreement": "Its first level, at 8.10 eV, is 3% above ωB97M-V's vertical ionisation energy. Its peak is 14% above that on Hartree–Fock's levels, and its rate at kT = 3 eV is 27% above theirs."}, "in_ωB97M-V": {"dipole_moment_D": 1.88, "mean_polarisability_Å³": 20.7}, "atoms_in_ωB97X-D3(BJ)_Å": "Sb 0.000 0.000 0.000; C 1.674 -3.941 -0.306; C 1.690 -2.422 -0.472; N 0.898 -1.734 0.544; C 1.531 -1.706 1.855; H 2.253 -4.425 -1.110; H 2.116 -4.252 0.653; H 0.642 -4.322 -0.344; H 2.742 -2.064 -0.465; H 1.275 -2.168 -1.461; H 2.563 -1.298 1.828; H 1.589 -2.718 2.291; H 0.937 -1.092 2.550; C -0.966 -0.549 -4.009; C -1.381 -0.010 -2.640; N -0.950 -0.849 -1.532; C -1.655 -2.106 -1.388; H -1.414 -1.535 -4.208; H 0.128 -0.656 -4.066; H -1.292 0.132 -4.811; H -2.482 0.125 -2.614; H -0.947 0.996 -2.506; H -1.453 -2.791 -2.231; H -2.752 -1.959 -1.327; H -1.322 -2.616 -0.471; O -1.308 -0.159 1.457; H -1.522 -1.088 1.620", "run_times": ["ωB97X-D3(BJ) relaxations of a neutral species, with its vibrations, and its single points in four functionals and with spin–orbit coupling, and its ions at that structure, its Hartree–Fock orbitals and its dipole in small fields, in PySCF (27 atoms): 1,663 s on 16 vCPUs (AMD EPYC).", "ωB97X-D3(BJ) single points of a neutral and its cation, with the neutral's Hartree–Fock orbitals and G0W0 levels, in PySCF (27 atoms): 288 s on 16 vCPUs (AMD EPYC)."]}